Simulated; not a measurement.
{"molecule": "VOF3", "what": "The cross section and rate for the ionisation of trifluorooxovanadium by electrons, with its polarisability, in the gas", "formula": "F3OV", "about": "Each species is calculated as one molecule in vacuum, in its lowest form found. Molecules are chosen to fill series, and some have never been made.", "series": ["The ions of MOF3, in the gas", "The ions of V(O)X3, in the gas", "The ions of VOFₙ, in the gas"], "method": {"structure": "The lowest form found of the neutral, a singlet, from starts that the learned potential OrbMol-v2 proposed. It was relaxed in ωB97X-D3(BJ), in PySCF.", "cross_section": "The binary-encounter-Bethe (BEB) model of Kim and Rudd (Phys. Rev. A 50, 3954), a formula with no fitted constant, on the binding and kinetic energies of Hartree–Fock orbitals from PySCF 2.15.1. Those are in def2-TZVP. The level with the largest share (100%) of the orbital that ωB97X-D3(BJ)'s ion lacks is moved to ωB97M-V's vertical ionisation energy, as is any that lies above that, and the others keep Hartree–Fock's energies, which are often too deep. The rates depend strongly on those levels, so they're rougher than the peak. It's the total over all the ions that a collision gives, but leaves out excitation followed by autoionisation. Orbitals of like energies are listed together. Atoms beyond Ne have that basis uncontracted, and SBKJC core potentials, after Huo and Kim (Chem. Phys. Lett. 319, 576). Ionisation from those cores is left out.", "on_G₀W₀'s_levels": "The same sum, on ωB97X-D3(BJ)'s orbitals in that basis, with their binding energies from PySCF's G₀W₀ (density-fitted, by analytic continuation), and with no level moved. Each estimates a band of the photoelectron spectrum, without spin–orbit coupling, though beyond about 20 eV a real band often breaks up into satellites. Levels that DFT puts deeper than 40 eV only keep DFT's energies, and are marked so. A level's make-up is Löwdin's, in the free atoms' orbitals.", "dipole_and_polarisability": "ωB97M-V without its VV10 term, in PySCF, with all electrons in x2c-TZVPPall and diffuse functions. The polarisability is the electronic part alone, from the dipole in small static fields."}, "checks_against_measurements": ["On 1 measured peak cross section of a transition metal's compound, BEB on Hartree–Fock's levels is off by 0.30 Å² (2.0%), but that is too few to judge. BEB on G₀W₀'s levels is off by 9.7%.", "The rates, and the cross sections away from the peak, aren't checked.", "On 23 measured first photoelectron bands of transition metals' compounds (mostly closed shells), G₀W₀ is off by a mean of 0.25 eV (2.6%) and at most 0.7 eV, which passes the limit of 5% that was set beforehand. Their deeper levels aren't checked.", "On 16 measured polarisabilities (of hydrides, halides, three metallocenes and OsO4), ωB97M-V is off by a mean of 0.31 Å³ (3.6%), which passes the limit of 6% that was set beforehand, as do its trends. It had no case like this one, so this counts as unchecked."], "vertical_ionisation_energy_eV": {"ωB97M-V": 13.95, "PBE0-D3(BJ)": 13.77, "r²SCAN-D4": 13.49, "B2GP-PLYP-D3(BJ)": 14.45, "CCSD(T)": 14.29}, "Hartree–Fock_orbitals_[binding_eV,kinetic_eV,electrons]": [[16.1, 70.8, 4, "moved to the ionisation energy"], [17.0, 84.8, 2], [18.1, 86.1, 2], [18.7, 82.5, 4], [19.3, 81.3, 2], [19.8, 80.6, 6], [20.2, 87.5, 4], [36.1, 87.8, 2], [43.5, 107.9, 6], [63.7, 75.3, 6], [96.5, 41.8, 2], [562.6, 794.7, 2], [716.6, 1013.4, 6]], "BEB_cross_section_Å²": {"15 eV": 0.0746, "20 eV": 0.594, "30 eV": 2.62, "50 eV": 4.92, "70 eV": 5.97, "100 eV": 6.56, "200 eV": 6.22, "500 eV": 4.22, "1000 eV": 2.72}, "its_peak": {"eV": 122, "Å²": 6.65}, "BEB_rate_coefficient_for_Maxwellian_electrons_m³_per_s": {"kT = 2 eV": {"value": 1.4e-17, "with_the_methods'_highest_and_lowest_ionisation_energies": [1.1e-17, 1.8e-17]}, "kT = 3 eV": {"value": 2.4e-16, "with_the_methods'_highest_and_lowest_ionisation_energies": [2.1e-16, 2.7e-16]}, "kT = 5 eV": {"value": 2.9e-15, "with_the_methods'_highest_and_lowest_ionisation_energies": [2.7e-15, 3.1e-15]}, "kT = 10 eV": {"value": 2.5e-14, "with_the_methods'_highest_and_lowest_ionisation_energies": [2.4e-14, 2.6e-14]}}, "on_G₀W₀'s_levels": {"G₀W₀_levels_[binding_eV,kinetic_eV,electrons,make-up]": [[14.3, 77.8, 4, "57% O 2p, 34% F 2p"], [14.9, 85.8, 2, "57% O 2p, 28% F 2p"], [15.6, 88.5, 2, "100% F 2p"], [16.1, 83.2, 4, "92% F 2p"], [16.6, 82.5, 2, "89% F 2p"], [17.0, 79.7, 4, "68% F 2p, 24% V 3d"], [17.4, 90.0, 6, "70% F 2p"], [30.2, 89.5, 2, "83% O 2s"], [37.0, 109.6, 6, "92% F 2s"], [53.8, 73.8, 6, "96% V 3p", "DFT's"], [81.2, 40.9, 2, "96% V 3s", "DFT's"], [525.5, 793.8, 2, "100% O 1s", "DFT's"], [674.8, 1012.9, 6, "100% F 1s", "DFT's"]], "BEB_cross_section_Å²": {"15 eV": 0.046, "20 eV": 1.16, "30 eV": 3.54, "50 eV": 6.14, "70 eV": 7.29, "100 eV": 7.88, "200 eV": 7.33, "500 eV": 4.91, "1000 eV": 3.14}, "its_peak": {"eV": 116, "Å²": 7.94}, "BEB_rate_coefficient_for_Maxwellian_electrons_m³_per_s": {"kT = 2 eV": 2.1e-17, "kT = 3 eV": 3.6e-16, "kT = 5 eV": 4.2e-15, "kT = 10 eV": 3.3e-14}, "agreement": "Its first level, at 14.31 eV, is 3% above ωB97M-V's vertical ionisation energy. Its peak is 19% above that on Hartree–Fock's levels, and its rate at kT = 3 eV is 53% above theirs."}, "in_ωB97M-V": {"dipole_moment_D": 0.18, "mean_polarisability_Å³": 5.27}, "atoms_in_ωB97X-D3(BJ)_Å": "V 0.000 0.000 0.000; O -0.222 -1.084 -1.065; F -1.519 0.695 0.396; F 0.701 -0.731 1.386; F 1.054 1.192 -0.645", "run_times": ["ωB97X-D3(BJ) relaxations of a neutral species, with its vibrations, and its single points in four functionals and with spin–orbit coupling, and its ions at that structure, its Hartree–Fock orbitals and its dipole in small fields, in PySCF (5 atoms): 382 s on 4 vCPUs (AMD EPYC).", "ωB97X-D3(BJ) single points of a neutral and its cation, with the neutral's Hartree–Fock orbitals and G0W0 levels, in PySCF (5 atoms): 36 s on 4 vCPUs (AMD EPYC)."]}